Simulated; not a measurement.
{"formula": "Y3Pd", "space_group": "Cmcm", "property": "electric field gradients and quadrupole couplings", "method": {"name": "r²SCAN", "program": "our DFT code", "known_error": "In our tests on 74 crystals, none a known magnet or with a U, 83 quadrupole couplings lay typically 10% from the measured ones, but small ones can be far off, and in four salts with nearly degenerate d orbitals Fe's Mössbauer splittings were mostly 1.6 to 3 times too large."}, "notes": ["The gradients are for atoms at rest. Vzz is the tensor's principal value of largest size. A coupling is the size of eQVzz/h, for the isotope's tabulated quadrupole moment Q (Stone, IAEA, INDC(NDS)-0833, 2021). A site's number counts its element's sites in the structure's order.", "The gradient at Pd is what is left of large parts that cancel. In our repeats of gradients over 0.3 × 10²¹ V/m² that passed our other checks, our DFT code's and VASP's sizes differed by over a quarter at 3 of 36 sites of Pd and 12 of 55 of Pt.", "The gradients are those of the magnetic state, whose order, uneven filling of the orbitals or slight distortion can give a site a gradient or an asymmetry that the structure's symmetry forbids. Where it makes a site's atoms differ, the largest is given. An NQR line leaves out the hyperfine field of that order, which would split it.", "The remaining notes are on the crystal's structure and ground state.", "r²SCAN can give a metal moments that are too large, or that the real one lacks, and can choose the wrong order."], "caution": "Some of these results are doubtful; see the notes after them.", "values": {"sites": {"Y1": {"Vzz_1e21_V_per_m2": 3.89, "asymmetry": 0.19}, "Y2": {"Vzz_1e21_V_per_m2": 1.72, "asymmetry": 0.72}, "Pd": {"Vzz_1e21_V_per_m2": 11.9, "asymmetry": 0.41, "Vzz_axis": "along a", "isotope": "105Pd", "quadrupole_coupling_size_MHz": 191, "highest_NQR_line_MHz": 55.5}}}, "structure": {"cell": {"a": 3.736, "b": 12.371, "c": 9.72}, "sites": [["Y", "4c", 0, 0.0736, 0.25], ["Y", "8f", 0, 0.3629, 0.0656], ["Pd", "4c", 0, 0.7606, 0.25]], "relaxed_in": "r²SCAN", "starting_structure": "a calculated one from the Alexandria database"}, "ground_state": {"method": "r²SCAN", "program": "our DFT code", "energy_above_hull_meV_per_atom": 22, "magnetic_order": "antiferromagnetic", "kind_of_order_is_decided_in_this_method": false}, "notes_on_the_results": {"notes": ["By Löwdin's projections, Pd's d orbitals hold 9.29 electrons, and dxy + dx²−y² − (dxz + dyz)/2 − dz² is −0.01, with z along the axis of Vzz. These counts move charge from anions to cations, so they compare only between sites with like neighbours, and to about 0.03 electron. A positive imbalance makes Vzz more positive, but uneven p orbitals, which aren't counted, often outweigh it.", "At Y1 and Y2, a coarser mesh of k-points may change the gradient by up to a quarter, or by 0.04 × 10²¹ V/m² where it is small.", "The remaining notes are on the crystal's structure and ground state.", "The crystal lies 22 meV per atom above another structure of this formula, one from the Materials Project in space group Pnma.", "The magnetic order is undecided, since the lowest states are too close to rank with confidence."]}, "run_times": {"this_property": ["Our DFT code, r²SCAN single point with electric field gradients, 2 runs (16 atoms, spin-polarised): 52 s (216 k-points) and 69 s (440 k-points) on 16 vCPUs (AMD EPYC).", "Our DFT code, r²SCAN single point (16 atoms, 216 k-points, spin-polarised): 58 s on 16 vCPUs (AMD EPYC).", "Together these used 48 vCPU-minutes."]}}